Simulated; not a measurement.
{"title": "V dissolved in Ta₂N", "series": ["Guests in Ta₂N, between the sites", "Guests in Ta₂N, on the Ta site", "V in conducting nitrides, between the sites", "V in conducting nitrides, on a metal's site"], "method": "Plane-wave PAW DFT in our DFT code, in a neutral periodic cell of the ideal crystal, of fixed size, at 0 K, with no zero-point energy or spin–orbit coupling. The learned potential PET-OMat-S 1.0 proposed starting structures, and gives none of the values. r²SCAN relaxed them with quicker settings: a 2×2×2 k-mesh, a smearing of 0.2 eV, coarser grids, larger cores for a host's late metals, and plane waves that fade out around 390 eV. r²SCAN's energies are single points at those structures, on a 6×6×6 mesh (interpolated from a coarser one) with that cutoff at 510 eV and a search for lower electronic and magnetic states, and are extrapolated from a smearing of 0.1 eV to none. PBEsol, RPBE and optB86b-vdW gave single points on the coarse mesh, with spin only where r²SCAN has moments and with those structures stretched to each one's own lattice, and take r²SCAN's correction for the mesh. Tantalum has 13 valence electrons.", "definitions": "A solution energy is that of putting one guest atom in the crystal, and is positive where that costs energy. The guest comes from body-centred cubic V. A removed host atom goes to a reservoir at either of two limits. Each is where the host meets that pure element (body-centred cubic Ta; N₂ gas) or, if that comes first, where the other element's vacancies cost nothing. Each method has its own limits, which are named as in r²SCAN. These are outer bounds, which ignore antisites, the host's other compounds and any that the guest would form. A relaxation volume is by how much the defect would swell the crystal at a fixed shape (which the bulk modulus also assumes), from the cell's pressure. The strain energy is roughly what that swelling would take off the solution energy, and hasn't been taken off. A route's highest saddle includes the making of any vacancy, and so is its activation energy in equilibrium, along its easiest direction. Routes and sites that aren't listed aren't compared, and may be lower.", "known_errors": "These solution energies haven't been checked against measurements. Interstitials' barriers in compounds haven't been checked against measurements. In compounds, activation energies were on average 51% off the measured ones, and 9 of 10 were too high. That misses our mark for the values. In tests, a final mesh 1.6 times as dense moved 9 solution energies by 0.03 eV on average (0.9% of their size, and 0.06 eV at most). Cells of twice the size moved 15 solution energies by 0.05 eV on average (1.4% of their size, and 0.19 eV at most). VASP in our DFT code's place moved 9 solution energies by 0.01 eV on average (0.3% of their size, and 0.03 eV at most).", "host": {"name": "Ta₂N", "structure": "ε-Fe₂N type, a hexagonal metal with half its octahedral holes filled", "space_group": "P-31m (162)", "r²SCAN lattice constants, Å": [5.29, 5.29, 4.931], "r²SCAN bulk modulus, GPa": 298, "supercell": "108 sites, at least 11.67 Å from their images", "formation energy, eV per atom": {"r²SCAN": -1.03, "PBEsol": -1.06, "RPBE": -0.78, "optB86b-vdW": -1.03}, "r²SCAN mean Bader charges, e": {"Ta": 0.93, "N": -1.86}, "r²SCAN chemical potentials, in eV from the pure elements'": {"Ta-rich": {"Ta": 0.0, "N": -3.09}, "N-rich": {"Ta": -1.54, "N": 0.0}}}, "sites": {"on the Ta site": {"solution energy, eV": {"against pure Ta": {"r²SCAN": 0.19, "PBEsol": 0.22, "RPBE": 0.17, "optB86b-vdW": 0.21}, "Ta-rich": {"r²SCAN": 0.19, "PBEsol": 0.22, "RPBE": 0.17, "optB86b-vdW": 0.21}, "N-rich": {"r²SCAN": -1.35, "PBEsol": -1.37, "RPBE": -1.0, "optB86b-vdW": -1.34}}, "agreement": "r²SCAN, PBEsol, RPBE and optB86b-vdW put its value against pure Ta from 0.17 to 0.22 eV, a spread of 26% of r²SCAN's value.", "in r²SCAN": {"guest's nearest atoms' distances, Å": {"N": [2.08, 2.11, 2.11]}, "guest's moment, μB": 0.64, "relaxation volume, Å³": -3.6, "those distances in the perfect crystal, Å": {"N": [2.14, 2.16, 2.16]}, "guest's distance from the site, Å": 0.04, "largest move of a host atom, Å": 0.06, "strain energy of the fixed cell, eV": 0.01, "atoms around the guest (x y z from it, Å)": "N 1.70 0.00 1.20; N -0.88 1.50 -1.19; N -0.88 -1.50 -1.19; Ta 0.84 1.52 2.43; Ta 0.84 -1.52 2.43; Ta 2.61 1.51 0.02; Ta 2.61 -1.51 0.02; Ta 0.85 -1.52 -2.46; Ta 0.85 1.52 -2.46; Ta -1.78 0.00 -2.45; Ta -0.03 -3.03 0.03; Ta -0.03 3.03 0.03; Ta -2.64 -1.52 0.03; Ta -2.64 1.52 0.03; Ta -1.79 0.00 2.47"}}, "added, as an interstitial": {"solution energy, eV": {"r²SCAN": 6.51, "PBEsol": 6.61, "RPBE": 6.3, "optB86b-vdW": 6.4}, "agreement": "r²SCAN, PBEsol, RPBE and optB86b-vdW put it from 6.30 to 6.61 eV, a spread of 5% of r²SCAN's value.", "in r²SCAN": {"form": "The guest lies off the sites, 1.14 Å from the nearest. Empty or shared site: N (1.1 Å from the guest). An atom of N lies off the sites, 1.95 Å from the guest.", "guest's nearest atoms' distances, Å": {"N": [1.95], "Ta": [2.15, 2.38, 2.38]}, "guest's Bader charge, e": 0.2, "guest's Bader volume, Å³": 11.6, "guest's moment, μB": 0.0, "relaxation volume, Å³": 19.4, "atoms around the guest (x y z from it, Å)": "N 1.91 0.00 0.39; Ta -2.15 0.00 0.04; Ta 1.39 -1.93 -0.02; Ta 1.39 1.93 -0.02; Ta -0.67 -1.50 2.30; Ta -0.67 1.50 2.30; Ta -0.65 -1.52 -2.54; Ta -0.65 1.52 -2.54; Ta 1.93 0.00 2.36; N -2.51 -1.55 -1.38; N -2.51 1.55 -1.38; Ta 2.01 0.00 -2.62; Ta -1.53 -3.03 -0.14; Ta -1.53 3.03 -0.14; N 0.26 -3.12 -1.36; N 0.26 3.12 -1.36", "strain energy of the fixed cell, eV": 0.24}}}, "compared": {"Ta-rich": {"lowest of these sites": {"r²SCAN": "Ta site", "PBEsol": "Ta site", "RPBE": "Ta site", "optB86b-vdW": "Ta site"}, "each route's highest saddle over the guest on its lowest site, eV": {"as an interstitial": {"r²SCAN": 7.14, "PBEsol": 6.99, "RPBE": 6.93, "optB86b-vdW": 6.8}, "by Ta vacancies": {"r²SCAN": 5.94, "PBEsol": 6.16, "RPBE": 5.47, "optB86b-vdW": 5.94}}, "lowest of these routes": {"r²SCAN": "by Ta vacancies", "PBEsol": "by Ta vacancies", "RPBE": "by Ta vacancies", "optB86b-vdW": "by Ta vacancies"}}, "N-rich": {"lowest of these sites": {"r²SCAN": "Ta site", "PBEsol": "Ta site", "RPBE": "Ta site", "optB86b-vdW": "Ta site"}, "each route's highest saddle over the guest on its lowest site, eV": {"as an interstitial": {"r²SCAN": 8.68, "PBEsol": 8.57, "RPBE": 8.11, "optB86b-vdW": 8.35}, "by Ta vacancies": {"r²SCAN": 4.39, "PBEsol": 4.57, "RPBE": 4.29, "optB86b-vdW": 4.4}}, "lowest of these routes": {"r²SCAN": "by Ta vacancies", "PBEsol": "by Ta vacancies", "RPBE": "by Ta vacancies", "optB86b-vdW": "by Ta vacancies"}}}, "run_times": ["r²SCAN relaxation of the perfect supercell, in our DFT code (108 atoms): 62 s on 16 vCPUs (AMD EPYC).", "r²SCAN single points at the full cutoff, on the fine mesh with a search for lower electronic states, and on the coarse mesh, in our DFT code (108 atoms): 356 s on 32 vCPUs (AMD EPYC).", "single points in PBEsol, RPBE, optB86b-vdW, in our DFT code (108 atoms): 112 s on 8 vCPUs (AMD EPYC).", "relaxations of a reference crystal or molecule in each functional, in our DFT code, 8 runs (1 to 9 atoms): 5 to 60 s each on 8 vCPUs (AMD EPYC).", "a search for single sites' forms with the learned potential PET-OMat-S 1.0, which only proposes structures (108 atoms): 72 s on 4 vCPUs (AMD EPYC).", "r²SCAN relaxations of one site, in our DFT code (108 atoms): 441 s on 8 vCPUs (AMD EPYC 9755).", "r²SCAN single points at the full cutoff, on the fine mesh with a search for lower electronic states, and on the coarse mesh, in our DFT code, 7 runs (108 to 109 atoms): 39 to 45 s each on one H100.", "single points in PBEsol, RPBE, optB86b-vdW, in our DFT code, 2 runs (108 to 109 atoms): 25 to 43 s each on one H100.", "a search for forms and paths with the learned potential PET-OMat-S 1.0, which only proposes structures (109 atoms): 783 s on 8 vCPUs (Intel Xeon).", "a stretch of the search for the lowest path, which is many r²SCAN relaxations and elastic bands, in our DFT code (109 atoms): 720 s on one H100."]}